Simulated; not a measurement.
{"formula": "CsRbSiSe2S", "space_group": "C2/m", "property": "Bader charges", "method": {"name": "r²SCAN+rVV10, with Bader's analysis of the density", "program": "our DFT code", "known_error": "In our tests on over 100 crystals, our DFT code's and VASP's mean charges of an element differed by 0.01 e in the median, and by about 0.3 e at most, in perchlorates, where our DFT code's match a calculation with all the electrons."}, "notes": ["A Bader charge is not an oxidation state: in a salt it's usually smaller, and in an alloy it also counts how the atoms share the space.", "Our own script averages the atoms' charges, and gives any maximum of the density on a bond between two like atoms of a non-metal or metalloid to those atoms.", "The remaining notes are on the crystal's structure and ground state.", "The gap in r²SCAN+rVV10 is typically 20 to 30% too narrow, by our tests."], "values": {"mean_charges_e": {"Cs": 0.8, "Rb": 0.82, "Si": 2.44, "Se": -1.32, "S": -1.43}, "mean_basin_volumes_Å3": {"Cs": 39.6, "Rb": 29.2, "Si": 7.4, "Se": 44.3, "S": 34.7}}, "structure": {"cell": {"a": 13.957, "b": 7.126, "c": 10.135, "beta": 127.42}, "sites": [["Cs", "4i", 0.2093, 0, 0.8199], ["Rb", "4i", 0.4203, 0, 0.6477], ["Si", "4i", 0.1131, 0, 0.1762], ["Se", "4i", 0.1101, 0, 0.3921], ["Se", "4i", 0.2952, 0, 0.2373], ["S", "4g", 0, 0.2273, 0]], "relaxed_in": "r²SCAN+rVV10", "starting_structure": "a calculated one from the Open Quantum Materials Database"}, "ground_state": {"method": "r²SCAN+rVV10", "program": "our DFT code", "energy_above_hull_meV_per_atom": 0, "magnetic_order": "none"}, "run_times": {"this_property": ["Our DFT code, r²SCAN+rVV10 single point with Bader charges (12 atoms, 108 k-points): 16 s on 16 vCPUs (Intel Xeon)."]}}